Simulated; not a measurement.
{"formula": "CdSe", "space_group": "P4_2/mnm", "property": "relaxed structure and formation energy", "method": {"name": "r²SCAN+rVV10", "program": "dft", "known_error": "On compounds with a large volume per atom in our tests, it missed measured formation enthalpies by 0.06 eV per atom and volumes by 1.7% on average. Its competing phases and elements may have used any of our builds. Put on one zero, their energies agreed within 0.13 meV per atom in nine of ten, but about one magnetic run in fifty ended in another state."}, "notes": ["A learned potential took the relaxation's first steps, and DFT finished it. No distortion of lower symmetry was looked for, except any that an order of spins or orbitals brings, so the crystal may be unstable against one.", "The hull is built from a list of measured and predicted phases of these elements, in the same method. Most of those were relaxed by a learned potential and then loosely by DFT, which in a few left the potential's cell as it was.", "The formation energy is relative to hcp Cd and trigonal Se.", "The gap in r²SCAN+rVV10 is typically 20 to 30% too narrow, by our tests."], "structure": {"cell": {"a": 7.388, "c": 4.371}, "sites": [["Cd", "4f", 0.1769, 0.1769, 0], ["Se", "4g", 0.1857, 0.8143, 0]], "relaxed_in": "r²SCAN+rVV10", "before_relaxation": {"source": "a calculated one from the Alexandria database", "space_group": "P4_2/mnm", "cell": {"a": 7.546, "c": 4.4}, "sites": [["Cd", "4f", 0.1775, 0.1775, 0], ["Se", "4g", 0.1827, 0.8173, 0]]}}, "values": {"formation_energy_eV_per_atom": -0.678, "energy_above_hull_meV_per_atom": 48, "cohesive_energy_eV_per_atom": 2.69, "band_gap_eV": 1.18, "gap_is_direct": true, "least_direct_gap_eV": 1.18, "density_g_per_cm3": 5.33, "volume_Å3_per_atom": 29.82, "magnetic_order": "none", "dimensions_of_bonding": 3, "is_polar": false, "nearest_neighbours_Å": {"Cd–Se": 2.62}, "neighbours": {"Cd": "4 Se (2 at 2.62 and 2 at 2.68 Å) [CdSe₄ tetrahedron, angles 93 to 113°]", "Se": "4 Cd (2 at 2.62 and 2 at 2.68 Å)"}, "shortest_distances_of_other_pairs_Å": {"Cd–Cd": 3.7}, "lowest_mixture_of_other_formulas": [{"formula": "CdSe2", "space_group": "Pa-3", "share_of_atoms": 0.75, "formation_energy_eV_per_atom": -0.466, "structure_is_from": "the Materials Project"}, {"formula": "Cd", "share_of_atoms": 0.25}], "energy_above_that_mixture_meV_per_atom": -328}, "measured": ["Measured on CdSe (P63mc): band gap 1.7 eV (bulk).", "Measured on CdSe (α, P63mc): band gap 1.74 eV (298 K).", "Measured on CdSe (P63mc): band gap 1.7 eV (300 K).", "Measured on CdSe (P63mc): band gap 1.74 eV (300 K).", "Measured on CdSe (P63mc): cohesive energy 2.46 eV per atom (Born-Haber cycle).", "Measured on CdSe (P63mc): cohesive energy 108.8 kcal/mol (atomization energy per formula unit).", "Measured on CdSe (P63mc): cohesive energy 484 kJ/mol (heats of formation).", "Measured on CdSe (hexagonal, class 6mm, P63mc): density 5.68 g/cm³.", "Measured on CdSe (hexagonal, P63mc): density 5.67 g/cm³.", "Measured on CdSe (cadmoselite, P63mc): density 5.6738 g/cm³ (X-ray density).", "Measured on CdSe (hexagonal, P63mc): formation enthalpy -136 kJ/mol.", "Measured on CdSe (P63mc): formation enthalpy -143 kJ/mol (298 K, experimental value quoted from handbooks).", "Measured on CdSe (hexagonal, P63mc): formation enthalpy -144.8 kJ/mol (298 K).", "Measured on CdSe (P63mc): volume 28.05 Å³/atom (diffraction)."], "notes_on_the_results": {"notes": ["Through its 4 Se, Cd shares an edge with 1 Cd, and corners with 10 Cd (Cd–Se–Cd 113°).", "The crystal lies 48 meV per atom above another structure of this formula, a measured one (COD 9016056) in space group P6_3mc. That structure has a formation energy of −0.726 eV per atom and 28.4 Å³ per atom, and is listed with 4 atoms in its primitive cell. On its own mesh of k-points, that structure's gap is 1.1 eV in r²SCAN+rVV10.", "No moments survive from a start with parallel spins.", "The band gap is direct, at Γ."]}, "run_times": {"relaxation_and_ground_state": ["The learned potential PET-MAD, first guess at the structure, which DFT may not use (8 atoms): 10 s on 4 vCPUs (Intel Xeon).", "r²SCAN+rVV10 single point, 2 runs (8 atoms): 13 s (54 k-points, spin-polarised) and 13 s (160 k-points) on 4 vCPUs (AMD EPYC).", "r²SCAN+rVV10 relaxation (8 atoms, 54 k-points, 5 steps): 13 s on 4 vCPUs (AMD EPYC).", "r²SCAN+rVV10 single point with band energies, 2 runs (8 atoms, 54 k-points): 8 s (bands at 3 k-points) and 22 s (bands at 46 k-points) on 4 vCPUs (AMD EPYC).", "Together these used 5.3 vCPU-minutes."]}}